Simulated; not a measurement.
{"formula": "CaTiO3", "space_group": "Pm-3m", "property": "quasiparticle band gap", "method": {"name": "G₀W₀ from r²SCAN with the DFT code's correction for the incomplete basis, without phonons or spin–orbit coupling", "program": "The DFT code, with the basis correction from", "known_error": "In our tests on 28 compounds of Ti, V or Cr, G₀W₀ from r²SCAN with the basis correction and the self-energy's diagonal alone missed 9 measured band gaps by 0.3 eV on average (by 6% in the median) and by 0.9 at worst, and was too wide in 7 and too narrow in 2. It lay from 0.27 eV below to 2.61 eV above the 19 measured optical gaps, which excitons can lower, and differed from them by 32% in the median. Spin–orbit coupling was included in 24 of those tests."}, "notes": ["Excitons absorb light below this gap: by some tens of meV in a covalent semiconductor, by up to several tenths of an eV in an oxide, and by 1 to 4 eV where molecular ions or separate groups, such as NO₂⁻ or VO₄³⁻, hold them."], "values": {"band_gap_eV": 3.61, "gap_type": "indirect", "valence_top_at": "R", "conduction_bottom_at": "Γ", "least_direct_gap_eV": 4.12, "least_direct_gap_at": "Γ", "numerical_error_eV": 0.25, "quasiparticle_weight_at_valence_top": 0.74, "quasiparticle_weight_at_conduction_bottom": 0.76, "gap_between_the_same_states_in_r²SCAN_eV": 2.32, "gap_between_the_same_states_with_bare_exchange_eV": 14.4}, "measured": ["Measured on CaTiO3 (orthorhombic perovskite, Pnma): band gap 3.5 eV.", "Measured on CaTiO3 (Pnma): band gap 3.5 eV (powder).", "Measured on CaTiO3 (orthorhombic, Pnma): band gap 3.6 eV.", "Measured on CaTiO3 (orthorhombic perovskite, Pnma): smallest direct gap 3.5 eV (Gamma-Gamma, approximate)."], "structure": {"cell": {"a": 3.852}, "sites": [["Ca", "1a", 0, 0, 0], ["Ti", "1b", 0.5, 0.5, 0.5], ["O", "3c", 0, 0.5, 0.5]], "relaxed_in": "r²SCAN", "starting_structure": "a calculated one from the Materials Project"}, "ground_state": {"method": "r²SCAN", "program": "dft", "energy_above_hull_meV_per_atom": 66, "band_gap_eV": 2.33, "magnetic_order": "none"}, "notes_on_the_results": {"notes": ["On 128 k-points, with the screening and the empty bands cut off at 100 eV, G₀W₀'s gap is an unconverged 3.56 eV between the final edge states. Extrapolating the mesh, from 64 and 128 points, changes that by +0.05 eV. The DFT code's own correction for the incomplete basis, taken from two further runs on that finer mesh, one without it and one with it and with the program's own choice of bands and screening cutoff, changes it by 0.00 eV. The numerical error is about ±0.25 eV, mostly from the basis. The basis's share of that error isn't measured for this crystal, but is taken as 40% of the correction, and at least 0.25 eV.", "The compact d levels of Ti converge very slowly with the basis in GW, so where they form a band edge, the gap rests on the DFT code's correction for that basis, and may be off by a few tenths of an eV. Its accuracy isn't established for Ti, where the error may be larger.", "As is usual, this G₀W₀ takes only the self-energy's diagonal, and linearises the quasiparticle equation. The weights Z are from the runs without the basis correction.", "The DFT code gives the quasiparticle levels and their correction for the basis, and our own scripts extrapolate them in k-points and interpolate them onto a denser mesh of k-points.", "The remaining notes are on the crystal's structure and ground state.", "The crystal lies 66 meV per atom above another structure of this formula, a measured one (COD 1567488) in space group Pnma."]}, "run_times": {"this_property": ["G₀W₀@r²SCAN quasiparticle energies with their ground state, 2 runs (5 atoms, 150 bands, 100 eV screening cutoff): 4 s (4×4×4 k-mesh) and 6 s (128 k-points) on 4 vCPUs (AMD EPYC).", "r²SCAN single point with band energies (5 atoms, 256 k-points, bands at 8 k-points): 3 s on 4 vCPUs (Intel Xeon 6975P-C).", "G₀W₀@r²SCAN quasiparticle energies without the basis correction, with their ground state (5 atoms, 128 k-points, 150 bands, 100 eV screening cutoff): 41 s on 4 vCPUs (Intel Xeon).", "G₀W₀@r²SCAN quasiparticle energies with the basis correction, with their ground state (5 atoms, 128 k-points, 119 bands, 100 eV screening cutoff): 42 s on 4 vCPUs (Intel Xeon).", "Together these used 6.4 vCPU-minutes."]}}